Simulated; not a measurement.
{"formula": "GaTa4Te4S4", "space_group": "F-43m", "property": "band gap", "method": {"name": "HSE06, without phonons or spin–orbit coupling", "program": "dft", "known_error": "We have no test on such magnets, and in our tests on 44 magnetic insulators of 3d metals HSE06 missed the measured gap by 0.7 eV on average."}, "notes": ["The least direct gap is taken within one spin.", "Spin–orbit coupling, which is left out, may narrow or close this gap.", "In our tests on 257 tellurides, it took 0.2 eV off the gap in the median, and up to 0.6.", "HSE06's band edges were sought on its k-mesh, at points where the ground state's bands lie at or near their edges, and where its own levels pointed to a narrower gap. So a place that symmetry doesn't fix is usually taken from those bands, and is only rough.", "HSE06 with spin–orbit coupling isn't set up here for magnets.", "An atomic sphere holds only a third to three quarters of a 4d or 5d ion's spin.", "Coordinates of k are in the reciprocal axes of the conventional cell."], "caution": "Some of these results are doubtful; see the notes after them.", "values": {"band_gap_eV": 0.52, "gap_type": "between opposite spins", "valence_top_at": "near k = (0.25, 0.25, 0.25)", "conduction_bottom_at": "X", "least_direct_gap_eV": 0.65, "least_direct_gap_at": "L", "band_gap_with_spin_orbit_eV": null, "sizes_of_the_largest_moments_within_atomic_spheres_μB": {"Ta": 0.15}}, "structure": {"cell": {"a": 10.831}, "sites": [["Ga", "4a", 0, 0, 0], ["Ta", "16e", 0.4035, 0.4035, 0.4035], ["Te", "16e", 0.1357, 0.1357, 0.1357], ["S", "16e", 0.6236, 0.6236, 0.6236]], "relaxed_in": "r²SCAN+rVV10", "starting_structure": "a calculated one, made by putting other elements into a structure from the Materials Project or the Crystallography Open Database and relaxing it with the learned potential PET-OMat"}, "ground_state": {"method": "r²SCAN+rVV10", "program": "dft", "energy_above_hull_meV_per_atom": 38, "band_gap_eV": 0.0, "band_gap_with_spin_orbit_eV": 0.0, "magnetic_order": "ferromagnetic", "kind_of_order_is_decided_in_this_method": false}, "notes_on_the_results": {"notes": ["The valence top is in the majority spin, and the conduction bottom in the other.", "HSE06's state is the lower of two that were found with the d or f orbitals filled differently, by 12 meV per atom.", "HSE06 can hold up moments and open a false gap in a compound of a 4d or 5d metal that is really a metal, as many ruthenates and molybdates are.", "The structure was relaxed as a metal's, since r²SCAN+rVV10 leaves it no gap.", "The remaining notes are on the crystal's structure and ground state.", "The magnetic order is undecided, since the lowest states are too close to rank with confidence. DFT often gives a metal weak moments that the real one lacks, so this one's may not be real.", "The ground state's Fermi level lies about 0.2 eV above a gap of about 0.6 eV, with 1 electron between them for every 13 atoms.", "Spin–orbit coupling takes the ground state's density of states at the Fermi level from 0.78 to 0.52 per eV per atom. So large a change may come from a sharp peak, and is then unreliable."]}, "run_times": {"this_property": ["HSE06 single point with band energies (13 atoms, 4×4×4 k-mesh, bands at 1 k-point, spin-polarised): 2.3 min on 16 vCPUs (Intel Xeon Platinum 8488C).", "PBEsol+U single point, 2 runs (13 atoms, 2×2×2 k-mesh, spin-polarised): 6 to 16 s each on 4 vCPUs.", "PBEsol+U search for the lowest filling of the orbitals (13 atoms, 2×2×2 k-mesh, spin-polarised, light settings): 4.3 min on 4 vCPUs (Intel Xeon Platinum 8488C).", "HSE06 single point with band energies, 2 runs (13 atoms, 4×4×4 k-mesh, spin-polarised): 1.7 min (bands at 1 k-point) and 1.9 min (bands at 7 k-points) on 32 vCPUs (AMD EPYC).", "Together these used 2.9 vCPU-hours."]}}